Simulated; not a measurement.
{"formula": "Y3Fe2Ru4", "space_group": "P-1", "property": "Bader charges", "method": {"name": "r²SCAN, with Bader's analysis of the density", "program": "our DFT code", "known_error": "In our tests on over 100 crystals, our DFT code's and VASP's mean charges of an element differed by 0.01 e in the median, and by about 0.3 e at most, in perchlorates, where our DFT code's match a calculation with all the electrons."}, "notes": ["Sites are numbered by element in the order of the structure's list, and are given only where an element's atoms differ by 0.05 e or more.", "A Bader charge is not an oxidation state: in a salt it's usually smaller, and in an alloy it also counts how the atoms share the space.", "Our own script averages the atoms' charges, and gives any maximum of the density on a bond between two like atoms of a non-metal or metalloid to those atoms.", "Electrons between the atoms, as in an electride, count as an atom's unless the density has a maximum there.", "The remaining notes are on the crystal's structure and ground state.", "r²SCAN can give a metal moments that are too large, or that the real one lacks, and can choose the wrong order."], "caution": "The crystal's structure or ground state is in some doubt; see the notes after the results.", "structure": {"cell": {"a": 5.198, "b": 5.22, "c": 13.147, "alpha": 88.06, "beta": 88.52, "gamma": 61.43}, "sites": [["Y", "2i", 0.1655, 0.1684, 0.4587], ["Y", "2i", 0.1597, 0.1679, 0.21], ["Y", "2i", 0.5028, 0.5003, 0.874], ["Fe", "1a", 0, 0, 0], ["Fe", "1d", 0.5, 0, 0], ["Fe", "2i", 0.3418, 0.3324, 0.6661], ["Ru", "1c", 0, 0.5, 0], ["Ru", "1h", 0.5, 0.5, 0.5], ["Ru", "2i", 0.1567, 0.6704, 0.3317], ["Ru", "2i", 0.1765, 0.1623, 0.8372], ["Ru", "2i", 0.3386, 0.8321, 0.6669]], "relaxed_in": "r²SCAN", "starting_structure": "a calculated one from the Materials Project"}, "values": {"mean_charges_e": {"Y": 1.56, "Fe": -0.17, "Ru": -1.09}, "charges_of_unlike_sites_e": {"Fe1": -0.22, "Fe2": -0.24, "Fe3": -0.1, "Ru1": -1.21, "Ru2": -1.05, "Ru3": -1.03, "Ru4": -1.15, "Ru5": -1.03}, "mean_basin_volumes_Å3": {"Y": 14.6, "Fe": 14.9, "Ru": 20.7}}, "ground_state": {"method": "r²SCAN", "program": "our DFT code", "energy_above_hull_meV_per_atom": 0, "magnetic_order": "ferromagnetic"}, "notes_on_the_results": {"notes": ["The remaining notes are on the crystal's structure and ground state.", "The ground state leaves out spin–orbit coupling, which is strong on Ru, and can change or remove the moments, and with them the order and any gap."]}, "run_times": {"this_property": ["Our DFT code, r²SCAN single point with Bader charges (18 atoms, 400 k-points, spin-polarised): 4.9 min on 16 vCPUs (AMD EPYC)."]}}